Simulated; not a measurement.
{"formula": "BiSc3(BO3)4", "space_group": "R32", "property": "orbital make-up of the electronic states", "method": {"name": "r²SCAN, with Löwdin's projections of the states", "program": "our DFT code", "known_error": "In our tests on 61 crystals, our DFT code and VASP agreed within 0.05 eV on a centre and 1 point on a share nine times in ten, but another choice of orbitals often changes a share by 10 to 60% of itself, and typically moves a centre by 0.1 eV, or by 0.3 for an early metal's d and 0.7 for a metal's p."}, "notes": ["Our DFT code projects the states on free atoms' orbitals, made orthogonal by Löwdin's method, and our own script averages over energy, so counts and shares are approximate.", "A shell's centre is the mean energy of the middle 80% of its filled states, over all its element's atoms, and its marks are the means around their 10% and 90% points. Its count includes its share of the bonds, so a formally empty shell has one too.", "What a shell has below the lowest energy that is counted, as in the 2s bands of N, O and F, is left out, so its count can be short.", "Energies are from the valence-band top, and states are counted down to −12 eV, or −17 for Bi 6s. A shell may have gaps between its marks, so its centre is a mean and needn't be a level. Weight in a distant band can pull a mark far out, and the centre too.", "The shares of the highest filled and the lowest empty state are means over any states that are degenerate with them. Those within 0.3 eV can differ, since a flatter band nearby can outweigh that state.", "The rest of the states lies in shells that aren't named, such as most elements' outer s, or in no orbital, as between the atoms. Most metals' empty p shells aren't projected on, so their neighbours' counts and shares take in part of that weight.", "The d shell of Sc is wide enough to take in part of the neighbours' states, so its weight in the filled states can be too high.", "These states are calculated without spin–orbit coupling, which would split Bi 6p.", "The remaining notes are on the crystal's structure and ground state.", "With spin–orbit coupling a gap in r²SCAN is usually too narrow, so it needn't be nearer the real one than the gap without."], "structure": {"cell": {"a": 9.813, "c": 7.91}, "sites": [["Bi", "3a", 0, 0, 0], ["Sc", "9d", 0.5478, 0, 0], ["B", "3b", 0, 0, 0.5], ["B", "9e", 0.4525, 0, 0.5], ["O", "9e", 0.5921, 0, 0.5], ["O", "9e", 0.8597, 0, 0.5], ["O", "18f", 0.019, 0.2108, 0.179]], "relaxed_in": "r²SCAN", "starting_structure": "a calculated one from the Alexandria database"}, "values": {"filled_shells": {"Bi 6s": {"electrons_per_atom": 1.9, "centre_eV": -8.4, "lower_mark_eV": -9.7, "upper_mark_eV": -0.9}, "Bi 6p": {"electrons_per_atom": 1.2, "centre_eV": -3.9, "lower_mark_eV": -5.8, "upper_mark_eV": -1.9}, "Sc 3d": {"electrons_per_atom": 1.1, "centre_eV": -3.3, "lower_mark_eV": -5.9, "upper_mark_eV": -1.1}, "B 2p": {"electrons_per_atom": 1.0, "centre_eV": -4.56, "lower_mark_eV": -5.5, "upper_mark_eV": -3.0}, "O 2p": {"electrons_per_atom": 5.0, "centre_eV": -2.88, "lower_mark_eV": -5.8, "upper_mark_eV": -0.8}}, "shares_within_0.3_eV_of_the_valence_band_top_percent": {"O 2p": 89, "Bi 6s": 6, "Sc 3d": 2, "the rest": 2}, "shares_within_0.3_eV_of_the_conduction_band_bottom_percent": {"Bi 6p": 54, "Sc 3d": 26, "O 2p": 8, "B 2p": 4, "the rest": 9}, "shares_of_the_highest_filled_state_percent": {"O 2p": 85, "Bi 6s": 9, "Sc 3d": 3, "B 2p": 1, "the rest": 2}, "shares_of_the_lowest_empty_state_percent": {"Bi 6p": 57, "Sc 3d": 21, "O 2p": 7, "B 2p": 3, "the rest": 11}}, "ground_state": {"method": "r²SCAN", "program": "our DFT code", "energy_above_hull_meV_per_atom": 0, "magnetic_order": "none"}, "notes_on_the_results": {"notes": ["The remaining notes are on the crystal's structure and ground state.", "Without spin–orbit coupling, a wide gap in r²SCAN of an oxide of Bi is typically within about 10% of the measured edge of absorption."]}, "run_times": {"this_property": ["Our DFT code, r²SCAN single point with density of states (20 atoms, 5×5×5 k-mesh, 10×10×10 k-mesh for the density of states): 29 s on 16 vCPUs (AMD EPYC)."]}}